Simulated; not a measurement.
{"formula": "La2CoHfO6", "space_group": "P2_1/c", "property": "lattice thermal conductivity", "of": {"temperature_K": 300}, "method": {"name": "the phonons' Boltzmann equation with three-phonon, four-phonon and isotope scattering but none by spins, and wave-like tunnelling between branches, on forces from r²SCAN+U", "program": "The DFT code, phono3py 4.13 and FourPhonon 1.3, with our own scripts for the force constants", "known_error": "In our test of r²SCAN near 300 K on 44 crystals that are bonded in three dimensions, it lay typically 13% above single crystals' measured values and 50% above polycrystals', and one in ten was off by a factor of 2. None of those was a metal or a magnet, or held hydrogen."}, "notes": ["The crystal is taken as perfectly ordered, and any mixing of its elements on one kind of site, as in a solid solution, would usually lower the conductivity, and greatly if their masses differ widely.", "The conductivity is a mean over directions, for the perfect lattice as it is at 0 K, whether or not that survives to this temperature.", "The force constants were fitted to the forces in 36 randomly displaced supercells, with Born charges found by perturbation theory with PBEsol+U, on the crystal as relaxed in that, with a U of 3.32 eV on Co.", "The forces are those of the antiferromagnetic state that was calculated, at 0 K. Heat that the spins carry is left out, and so is their scattering of phonons. That scattering would lower the lattice's part, above all where the spins are disordered. In our test at 300 K, MnF₂, MnO and MnTe, and NiO and Fe₂O₃ with a U, came out at 0.7 to 1.4 times their measured conductivities, but Cr₂O₃ at 3.4 times.", "The strongest bonds set the cubic forces' share, which says little of a loosely held atom.", "The carriers' medians are weighted by the heat that each mode carries, and that of the free path needn't be the product of the other two. These medians follow whichever modes still carry the heat, so more scattering can raise them.", "Branches are counted from the lowest at each wavevector.", "The phonons' mesh has 315 wavevectors, and a listed mode's share of the heat is that of all its equivalent wavevectors together. The modes nearest Γ also stand for the longer waves that the mesh misses, so their shares, and those of the lowest frequencies, depend on the mesh.", "Tunnelling between branches is in the conductivity, and is left out of the shares of the heat and of the medians.", "The heat capacity and the diffusivity too are the vibrations' alone.", "Wavevectors q are in the reciprocal axes of the conventional cell.", "The values leave out spin–orbit coupling.", "The remaining notes are on the crystal's structure and ground state.", "In our tests on oxides, the gap in r²SCAN with a U missed measured ones by 0.5 eV on average, and was about as often too wide as too narrow.", "r²SCAN+U can choose the wrong magnetic order, or give one to a crystal that really has none."], "structure": {"cell": {"a": 5.658, "b": 5.8, "c": 9.842, "beta": 124.79}, "sites": [["La", "4e", 0.2364, 0.0479, 0.7486], ["Co", "2a", 0, 0, 0], ["Hf", "2d", 0.5, 0, 0.5], ["O", "4e", 0.1566, 0.2007, 0.4506], ["O", "4e", 0.2464, 0.7085, 0.4456], ["O", "4e", 0.3518, 0.0332, 0.2535]], "relaxed_in": "r²SCAN+U (U = 2.3 eV on Co)", "starting_structure": "a calculated one from the Alexandria database"}, "values": {"conductivity_W_per_m_K": 3.8, "conductivity_by_axis_W_per_m_K": {"a": 4.2, "b": 3.3, "c": 4.0}, "isotopically_pure_conductivity_W_per_m_K": 3.8, "conductivity_in_100_nm_grains_W_per_m_K": 2.6, "conductivity_by_axis_within_one_100_nm_grain_W_per_m_K": {"a": 2.8, "b": 2.3, "c": 2.7}, "frequency_below_which_heat_is_carried_in_100_nm_grains_cm-1": {"50%": 62, "90%": 220}, "percent_of_heat_by_the_lowest_three_branches_in_100_nm_grains": 63, "lattice_thermal_diffusivity_mm2_per_s": 1.5, "isochoric_heat_capacity_MJ_per_m3_K": 2.59, "heat_carriers": {"median_free_path_nm": 48, "median_speed_km_per_s": 2.6, "median_lifetime_ps": 13, "percent_of_heat_capacity_that_carries_half_the_heat": 0.45}, "frequency_below_which_heat_is_carried_cm-1": {"50%": 47, "90%": 154}, "percent_of_heat_by_frequency_cm-1": {"0 to 50": 52, "50 to 100": 30, "100 to 150": 7, "150 to 200": 3, "200 to 250": 2, "250 to 300": 2, "over 300": 4}, "percent_of_heat_by_branch": {"1": 21, "2": 28, "3": 27, "4": 3, "5": 3, "6": 1, "7 to 60": 18}, "modes_that_carry_the_most_heat": [{"branch": 3, "at": "q = (1/9, 0, −1/5)", "equivalent_wavevectors": 2, "frequency_cm-1": 43, "speed_km_per_s": 5.5, "lifetime_ps": 36, "percent_of_heat": 5.3}, {"branch": 3, "at": "q = (1/9, 0, 0)", "equivalent_wavevectors": 2, "frequency_cm-1": 45, "speed_km_per_s": 5.4, "lifetime_ps": 34, "percent_of_heat": 5.1}, {"branch": 2, "at": "q = (0, 1/7, 0)", "equivalent_wavevectors": 2, "frequency_cm-1": 27, "speed_km_per_s": 3.2, "lifetime_ps": 48, "percent_of_heat": 2.9}, {"branch": 3, "at": "q = (0, 1/7, 0)", "equivalent_wavevectors": 2, "frequency_cm-1": 43, "speed_km_per_s": 4.8, "lifetime_ps": 20, "percent_of_heat": 2.8}, {"branch": 1, "at": "q = (0, 0, 1/5)", "equivalent_wavevectors": 2, "frequency_cm-1": 25, "speed_km_per_s": 2.9, "lifetime_ps": 64, "percent_of_heat": 2.8}, {"branch": 3, "at": "q = (0, 1/7, 1/5)", "equivalent_wavevectors": 4, "frequency_cm-1": 65, "speed_km_per_s": 5.0, "lifetime_ps": 11, "percent_of_heat": 2.6}, {"branch": 2, "at": "q = (0, 0, 1/5)", "equivalent_wavevectors": 2, "frequency_cm-1": 27, "speed_km_per_s": 3.2, "lifetime_ps": 48, "percent_of_heat": 2.5}, {"branch": 3, "at": "q = (1/9, 1/7, −1/5)", "equivalent_wavevectors": 4, "frequency_cm-1": 60, "speed_km_per_s": 5.0, "lifetime_ps": 10, "percent_of_heat": 2.5}], "heat_capacity_weighted_anharmonic_linewidth_percent_of_frequency": 2.9, "cubic_forces_at_classical_thermal_displacements_percent_of_harmonic": 15, "four_phonon_percent_of_heat_carrying_phonons_scattering": 6, "tunnelling_percent_of_conductivity": 11}, "ground_state": {"method": "r²SCAN+U", "program": "dft", "energy_above_hull_meV_per_atom": 2, "magnetic_order": "antiferromagnetic"}, "notes_on_the_results": {"notes": ["The conductivity would be 5% higher without four-phonon scattering, and unchanged in the relaxation-time approximation.", "Our own correction for the longest sound waves, which phono3py's mesh samples poorly, gives 17% of the conductivity.", "The grains' walls are taken to scatter every phonon. The conductivity in grains includes 0.43 W/(m K) of tunnelling, which was calculated again with the walls' scattering added to the modes' widths. The values by axis within one grain include tunnelling.", "Tunnelling isn't calculated again for the mean values without four-phonon scattering and with one isotope of each element, but is held at 0.43 W/(m K).", "By the fitted force constants, the lowest optical mode at Γ is 77 cm⁻¹, with 58% of its kinetic energy on La and 33% on Hf; and the lowest mode of the waves that double the cell, at q = (0, 0, 1/2), is 57 cm⁻¹, moving the atoms mostly along a, with 49% of its kinetic energy on La, 32% on Hf and 13% on O. A mode can be low because its atoms are heavy, so these shares needn't show which atom is held most loosely.", "A separate calculation of its harmonic spectrum, by frozen waves, found no imaginary mode at its own wavevectors."]}, "run_times": {"this_property": ["Drawing of randomly displaced supercells: 3 s on 4 vCPUs (AMD EPYC).", "r²SCAN+U single point, 40 runs (spin-polarised): from 89 s (120 atoms, 3 k-points) to 20 min (160 atoms, 4 k-points) on 16 vCPUs (AMD EPYC), summing to 3.7 h.", "PBEsol+U single point, 2 runs (40 atoms, 16 k-points, spin-polarised): 44 to 51 s each on 4 vCPUs (AMD EPYC).", "PBEsol+U single point (40 atoms, 80 k-points, spin-polarised): 48 s on 16 vCPUs (AMD EPYC).", "PBEsol+U search for the lowest filling of the orbitals (40 atoms, 9 k-points, spin-polarised, light settings): 3.5 min on 16 vCPUs (AMD EPYC).", "PBEsol+U relaxation (40 atoms, 16 k-points, spin-polarised, 5 steps): 34 s on 16 vCPUs (AMD EPYC).", "PBEsol+U single point with band energies, 2 runs (40 atoms, 80 k-points, spin-polarised): 51 s (bands at 35 k-points) and 93 s (bands at 74 k-points) on 16 vCPUs (AMD EPYC).", "PBEsol+U DFPT permittivity and Born charges with their ground state (40 atoms, 32 k-points, further k-points of its own for the field's response, spin-polarised): 7.9 min on 16 vCPUs (AMD EPYC).", "phono3py and FourPhonon, phonon Boltzmann transport with three-phonon scattering and randomly sampled four-phonon processes, after a fit of force constants to given forces (20 atoms, 315 three-phonon q-points): 5.1 min on 16 vCPUs (Intel Xeon).", "Together these used 65 vCPU-hours."]}}